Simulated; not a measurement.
{"material": "amorphous Si₃₀Ge₁₉S₃₇Te₁₄", "family": "infrared chalcogenide glasses", "design": {"base": "S", "second": "Ge", "second_percent": 19, "third": "Si", "third_percent": 30, "fourth": "Te", "fourth_percent": 14}, "nominal_atomic_percent": {"Ge": 19.0, "S": 37.0, "Si": 30.0, "Te": 14.0}, "method": "One cell of this glass, which learned potentials quenched from the melt and DFT then relaxed. One cell's values scatter about the glass's. The melts were cooled under a load, which was chosen to bring six trial glasses near their measured densities. So fast a quench leaves more disorder than a real glass has, and the composition may really crystallise or unmix. VASP then calculated the cells in r²SCAN+rVV10 at one k-point, without spin. A learned potential proposes how the ions follow a strain or a field, and directions in which it slides are pinned. That can leave one cell's modulus a fifth too high. The moduli are Voigt's averages, an upper bound. Neighbours are counted within 0.4 Å of the sum of their covalent radii but not across four-membered rings, and their means are over the atoms. The mean bond length averages each kind of bond's median. The formation energy is from the elements' crystals and molecules, with no correction. The electrons' responses are plain r²SCAN's. The spectrum is of independent electrons on a finer mesh, with the empty bands raised by HSE06's shift. Tauc's line is fitted where α is 100,000 to 400,000 per cm. The index is at 1550 nm, from that spectrum alone. The index leaves out the defects' absorption, below the Tauc gap or under 0.25 eV in r²SCAN. A nearly gapless cell's index can be a fifth from the others'.", "check_against_measurements": {"summary": "Against measurements on chalcogenide films and glasses, this method's mean error, and its root-mean-square error in a change, were: density 3% low and 4% (32 cases, and 1 with no value); Young's modulus 14% low and 20% (32 cases); index 7% high and 11% (18 cases); dielectric constant κ 4% high and 24% (8 cases, and 2 with no value); Tauc gap 22% low and 29% (27 cases). Over amorphous materials of all sorts, they were 1% high and 2% for 50 bond lengths, and 1% high and 13% for 53 coordination numbers. Between like materials the Tauc gap did no better than predicting no change. There were too few cases to judge dielectric constant κ. No formation energy or thermal conductivity was compared.", "properties": {"density": {"bar": "met", "least_change_taken_as_resolved": "10%"}, "Young's modulus": {"bar": "missed, with an error in a change of 20%, against a bar of 13% and 44% for predicting no change", "least_change_taken_as_resolved": "22%"}, "refractive index": {"bar": "missed, with an error in a change of 11%, against a bar of 3.5% and 22% for predicting no change", "least_change_taken_as_resolved": "13%"}, "mean bond length": {"bar": "missed, with an error in a change of 2.7% among films, against a bar of 2% and 22% for predicting no change", "least_change_taken_as_resolved": "4%"}, "mean coordination number": {"bar": "missed, with an error in a change of 13% (15% among films), against a bar of 10% and 69% for predicting no change", "least_change_taken_as_resolved": "17%"}}, "failed": {"Tauc gap, between like materials": "an error in a change of 29%, against a bar of 9% and 24% for predicting no change"}}, "atoms_in_the_cell": {"Ge": 19, "S": 37, "Si": 30, "Te": 14}, "density_g_per_cm3": 3.223, "youngs_modulus_gpa": 28.221, "mean_coordination": 2.98, "mean_bond_length_angstrom": 2.326, "formation_energy_ev_per_atom": -0.269, "static_dielectric_constant": 8.962, "refractive_index": 2.678, "tauc_gap_ev": 1.537, "bulk_modulus_gpa": 22.323, "shear_modulus_gpa": 10.944, "electronic_dielectric_constant": 6.8, "hse06_gap_between_levels_at_gamma_ev": 1.217, "failures": [], "structure_from_the_learned_potential": {"cubic_cell_side_angstrom": 13.919, "positions_angstrom": {"Ge": [[10.481, 8.078, 2.666], [0.618, 3.089, 4.991], [13.62, 5.464, 0.607], [3.738, 1.68, 12.027], [7.061, 2.222, 1.039], [11.372, 4.529, 1.084], [1.227, 3.557, 0.436], [7.431, 10.527, 4.408], [3.271, 3.222, 1.674], [4.693, 1.573, 0.487], [12.442, 4.55, 4.783], [3.797, 9.448, 5.154], [9.507, 5.901, 1.972], [7.909, 3.55, 12.897], [5.98, 8.452, 4.643], [9.486, 9.135, 4.659], [6.974, 12.664, 2.998], [6.247, 1.999, 4.953], [4.517, 13.179, 3.135]], "S": [[4.105, 10.115, 7.288], [0.081, 1.619, 0.423], [12.304, 8.104, 6.706], [0.232, 6.681, 10.856], [3.843, 13.494, 0.995], [11.655, 4.955, 11.357], [10.415, 12.513, 9.759], [9.447, 9.759, 8.087], [11.98, 3.198, 2.844], [8.725, 5.963, 9.547], [2.013, 0.062, 11.845], [13.555, 10.072, 1.866], [10.702, 2.702, 13.789], [3.158, 10.847, 12.188], [1.07, 9.451, 8.796], [12.216, 9.807, 10.115], [6.685, 7.203, 6.399], [10.99, 10.804, 4.767], [12.742, 1.418, 11.076], [3.598, 0.191, 6.612], [4.637, 1.142, 10.038], [7.447, 2.331, 8.399], [0.116, 11.05, 5.771], [9.826, 2.534, 10.319], [3.121, 6.936, 8.852], [4.784, 4.056, 7.899], [1.802, 8.09, 13.757], [4.103, 5.243, 1.201], [10.061, 9.803, 1.287], [9.351, 9.877, 11.891], [6.351, 11.145, 10.82], [12.052, 8.167, 13.136], [11.162, 4.702, 7.81], [6.151, 7.224, 2.791], [4.852, 8.032, 11.955], [2.105, 8.029, 5.642], [3.964, 5.0, 4.698]], "Si": [[2.905, 3.173, 4.095], [12.002, 9.959, 0.435], [1.768, 7.968, 10.141], [12.675, 12.089, 7.1], [7.82, 5.366, 5.98], [12.66, 9.552, 5.152], [9.943, 0.706, 4.568], [5.691, 2.941, 9.502], [8.166, 0.038, 1.3], [9.478, 6.04, 7.505], [10.292, 4.544, 9.747], [0.05, 7.237, 12.924], [2.628, 8.621, 7.621], [12.874, 8.445, 3.1], [11.211, 10.886, 8.556], [4.032, 1.142, 4.72], [1.493, 0.624, 6.784], [0.573, 1.505, 12.282], [5.163, 10.126, 12.256], [7.68, 0.077, 4.872], [11.339, 2.892, 11.777], [2.85, 8.751, 12.022], [10.157, 8.205, 6.801], [10.972, 11.104, 11.257], [6.798, 3.437, 3.101], [6.537, 3.48, 6.808], [8.708, 4.55, 3.867], [5.257, 5.252, 2.989], [10.471, 3.05, 4.495], [7.798, 11.251, 12.416]], "Te": [[0.594, 0.508, 4.402], [0.504, 6.446, 2.878], [1.098, 2.977, 7.548], [6.497, 10.334, 0.429], [10.524, 13.723, 2.274], [0.529, 13.079, 8.612], [12.291, 12.104, 13.123], [1.954, 3.668, 11.771], [8.364, 13.674, 12.709], [2.978, 11.065, 3.32], [7.945, 6.064, 13.86], [5.653, 4.378, 11.544], [11.36, 0.308, 6.634], [7.208, 12.125, 6.508]]}}, "structure_relaxed_by_dft": {"cubic_cell_side_angstrom": 13.884, "positions_angstrom": {"Ge": [[10.46, 8.021, 2.656], [0.639, 3.208, 5.019], [13.549, 5.428, 0.558], [3.746, 1.659, 12.031], [7.084, 2.217, 1.02], [11.338, 4.435, 1.095], [1.23, 3.544, 0.451], [7.376, 10.48, 4.396], [3.265, 3.212, 1.688], [4.697, 1.563, 0.507], [12.391, 4.621, 4.753], [3.773, 9.388, 5.084], [9.49, 5.84, 1.956], [7.921, 3.486, 12.793], [5.949, 8.406, 4.62], [9.435, 9.084, 4.632], [6.942, 12.618, 2.961], [6.207, 1.998, 4.934], [4.504, 13.151, 3.112]], "S": [[4.116, 10.089, 7.203], [0.098, 1.591, 0.424], [12.258, 8.109, 6.744], [0.226, 6.658, 10.8], [3.796, 13.442, 0.98], [11.645, 4.899, 11.369], [10.36, 12.476, 9.722], [9.39, 9.732, 8.04], [11.98, 3.133, 2.864], [8.748, 5.955, 9.548], [2.029, 0.047, 11.811], [13.486, 10.061, 1.875], [10.66, 2.614, 13.745], [3.128, 10.834, 12.194], [1.079, 9.462, 8.776], [12.144, 9.754, 10.093], [6.679, 7.189, 6.407], [10.951, 10.767, 4.755], [12.743, 1.382, 11.029], [3.579, 0.203, 6.596], [4.647, 1.167, 10.036], [7.416, 2.34, 8.374], [0.112, 11.02, 5.747], [9.849, 2.487, 10.244], [3.155, 6.965, 8.833], [4.735, 4.042, 7.858], [1.738, 8.082, 13.728], [4.103, 5.248, 1.163], [10.015, 9.76, 1.285], [9.302, 9.845, 11.879], [6.308, 11.143, 10.835], [11.982, 8.131, 13.112], [11.159, 4.68, 7.796], [6.213, 7.201, 2.76], [4.83, 8.033, 11.984], [2.063, 8.007, 5.633], [4.011, 5.06, 4.679]], "Si": [[2.927, 3.239, 4.122], [11.948, 9.92, 0.432], [1.763, 7.962, 10.104], [12.617, 12.041, 7.066], [7.794, 5.348, 5.979], [12.612, 9.521, 5.152], [9.918, 0.726, 4.593], [5.671, 2.972, 9.472], [8.178, 0.036, 1.333], [9.467, 5.994, 7.498], [10.306, 4.52, 9.737], [0.017, 7.21, 12.862], [2.626, 8.628, 7.592], [12.841, 8.413, 3.093], [11.161, 10.843, 8.526], [3.979, 1.149, 4.696], [1.48, 0.647, 6.777], [0.586, 1.488, 12.25], [5.129, 10.126, 12.274], [7.671, 0.092, 4.849], [11.318, 2.832, 11.738], [2.821, 8.738, 12.01], [10.102, 8.171, 6.767], [10.911, 11.069, 11.219], [6.783, 3.422, 3.079], [6.494, 3.477, 6.783], [8.693, 4.54, 3.879], [5.276, 5.251, 2.932], [10.471, 3.056, 4.535], [7.773, 11.227, 12.406]], "Te": [[0.621, 0.62, 4.364], [0.533, 6.448, 2.822], [1.045, 2.981, 7.597], [6.503, 10.31, 0.478], [10.528, 13.666, 2.32], [0.529, 13.02, 8.576], [12.236, 12.08, 13.083], [1.981, 3.64, 11.754], [8.335, 13.658, 12.696], [2.98, 11.013, 3.249], [7.969, 6.024, 13.775], [5.636, 4.43, 11.488], [11.382, 0.352, 6.646], [7.214, 12.11, 6.481]]}}, "run_times": ["melt and quench on a learned NEP in LAMMPS, and an anneal on PET-MAD-S 1.6, 6 runs (100 atoms): 1,239 to 1,644 s each on 4 vCPUs (AMD EPYC, Intel Xeon).", "r²SCAN+rVV10 relaxation in VASP, 6 runs (100 atoms): 277 to 1,078 s each on 16 vCPUs (AMD EPYC, Intel Xeon).", "r²SCAN response to a field in VASP, 4 runs (100 atoms): 996 to 2,000 s each on 16 vCPUs (AMD EPYC, Intel Xeon).", "r²SCAN+rVV10 force constants in VASP, 4 runs (100 atoms): 442 to 683 s each on 16 vCPUs (AMD EPYC, Intel Xeon).", "r²SCAN+rVV10 elastic constants in VASP, 6 runs (100 atoms): 534 to 1,507 s each on 16 vCPUs (AMD EPYC, Intel Xeon).", "HSE06 levels in VASP, 4 runs (100 atoms): 109 to 172 s each on 16 vCPUs (AMD EPYC, Intel Xeon).", "r²SCAN optical spectrum in VASP, 4 runs (100 atoms): 328 to 408 s each on 16 vCPUs (AMD EPYC, Intel Xeon)."]}